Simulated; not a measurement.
{"formula": "Cd4ZnO5", "space_group": "R3m", "property": "piezoelectric response", "method": {"name": "r²SCAN, from the Berry phases and stresses of strained cells, the Born charges and the vibrations at Γ, at 0 K", "program": "dft", "known_error": "In our tests of r²SCAN on three crystals like wurtzite, d₃₃ was 2 to 20% from the measured one, and a soft crystal's coefficients, or those whose electrons' and atoms' parts largely cancel, can be much further off."}, "notes": ["The coefficients are the independent ones of one domain, in Voigt's notation, with x along a and y in the plane of a and b. e is for a held strain, and d for a free crystal. Both change sign in the inverted crystal.", "The remaining notes are on the crystal's structure and ground state.", "The gap of an oxide of Zn, Cd, In or tetravalent Sn in r²SCAN is often half the real one."], "caution": "Some of these results are doubtful; see the notes after them.", "values": {"largest_longitudinal_e_C_per_m2": null, "largest_longitudinal_d_pC_per_N": null, "largest_shear_d_pC_per_N": null, "size_of_hydrostatic_d_pC_per_N": null, "largest_longitudinal_g_mV_m_per_N": null, "largest_thickness_coupling_k2_percent": null, "largest_shear_thickness_coupling_k2_percent": null, "largest_clamped_film_e31f_C_per_m2": null, "largest_harvesting_figure_GPa": null, "e_C_per_m2": null, "d_pC_per_N": null}, "structure": {"cell": {"a": 3.489, "c": 43.648}, "sites": [["Cd", "3a", 0, 0, 0], ["Cd", "3a", 0, 0, 0.1951], ["Cd", "3a", 0, 0, 0.4025], ["Cd", "3a", 0, 0, 0.5975], ["Zn", "3a", 0, 0, 0.7985], ["O", "3a", 0, 0, 0.0499], ["O", "3a", 0, 0, 0.245], ["O", "3a", 0, 0, 0.4529], ["O", "3a", 0, 0, 0.6475], ["O", "3a", 0, 0, 0.8428]], "relaxed_in": "r²SCAN", "starting_structure": "a calculated one from the Alexandria database"}, "ground_state": {"method": "r²SCAN", "program": "dft", "energy_above_hull_meV_per_atom": 110, "magnetic_order": "none"}, "notes_on_the_results": {"notes": ["The numbers that follow are only as calculated, and are too unsure to count as results. In r²SCAN the least direct gap is only 0.13 eV, under our limit of 0.3 eV, below which the response to a field may not be converged.", "Piezoelectric stress coefficients, with x along a and y in the plane of a and b: e₁₅ = −0.65, e₂₂ = −0.65, e₃₁ = −0.53 and e₃₃ = 0.91 C/m². Strain coefficients, for a free crystal, as calculated but too unsure to count: d₁₅ = −45.7, d₂₂ = −4.8, d₃₁ = −7.6 and d₃₃ = 12.8 pC/N.", "Elastic constants, with the atoms free and no field: C₁₁ = 136, C₁₂ = 90.1, C₁₃ = 94.0, C₃₃ = 184, C₄₄ = 12.2 and C₁₄ = −9.5 GPa.", "The longitudinal e is largest in size along (x, y, z) = (0.00, 0.93, 0.37), at −1.06 C/m². Of that, +0.79 comes from the electrons with the atoms held, and −1.85 from the atoms' shifts, to which the vibration at 351 cm⁻¹ (88% O and 12% Cd, by kinetic energy) gives −1.10.", "A plate's most nearly longitudinal thickness vibration has a coupling k² of up to 5.6%, with the plate's normal along (x, y, z) = (0.00, 0.93, 0.37). Along it, the static permittivity with the cell held is 14.8, and the stiffness against stretching is 144 GPa. A shear thickness vibration's k² is up to 18.1%, with the normal along (x, y, z) = (0.00, −1.00, 0.04). Its motion is along (x, y, z) = (0.00, −0.07, 1.00), with an e of 0.60 C/m² in size and a stiffness at zero field of 12.3 GPa. The static permittivity along that normal is 15.1.", "In a film that its substrate holds in the plane, the transverse coefficient e₃₁,f, which is the charge on its faces for a stretch in the plane, is up to 1.45 C/m² in size, with the film's normal along (x, y, z) = (0.00, 0.96, 0.28). With that normal, e₃₁,f is +1.45 C/m² for a stretch along (x, y, z) = (0.00, −0.28, 0.96), against +0.95 for one across that. Of the +1.45, −0.99 comes from the electrons with the atoms held, and +2.44 from the atoms' shifts, to which the vibration at 351 cm⁻¹ (88% O and 12% Cd, by kinetic energy) gives +1.37. The harvesting figure e₃₁,f²/ε is up to 14.8 GPa, with the normal along (x, y, z) = (0.00, 0.96, 0.29), where the film's relative permittivity is 16.1.", "In size, the largest longitudinal d is 21.5 pC/N, along (x, y, z) = (0.00, 0.87, 0.49). The largest voltage coefficient g of a plate with electrodes on its faces, which is d over the free crystal's permittivity, both along its normal, is 134 mV m/N, along (x, y, z) = (0.00, 0.86, 0.51). The largest shear coefficient of any cut is 46.7 pC/N in size, with the field along a, and the shear in a plane that contains the field. The hydrostatic coefficient, which is the polarisation that an equal pressure on all sides gives, is 2.5 pC/N in size. For a field along the polar axis, in whichever sense gives the larger result, the least of the three principal strain coefficients is −7.6 pC/N."]}, "run_times": {"this_property": ["r²SCAN DFPT Γ-point phonons, permittivity and Born charges with their ground state (10 atoms, 242 k-points, 3,872-point k-mesh for the density and further k-points of its own for the field's response): 4.4 min on 16 vCPUs (Intel Xeon).", "r²SCAN single point with Berry-phase polarisation, 5 runs (10 atoms, 13×13×13 k-mesh): 87 s to 3.6 min each on 16 vCPUs, summing to 13 min.", "Together these used 4.6 vCPU-hours."]}}